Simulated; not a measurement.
{"step": "Ni(CH3CH(CH3)NCHCHNC(CH3)CH3)(iPr-dad)* → Ni(iPr-dad)* + CH3CH(CH3)NCHCHNC(CH3)CH3*", "abbreviations": {"iPr-dad": "1,4-diisopropyl-1,4-diazabutadiene, C8H16N2"}, "face": "NiSi(010)", "about": "Part of a network of reactions for the thermal atomic layer deposition of NiSi on itself. The slab was cut from the crystal at rev-vdW-DF2's lattice (a = 5.156, b = 3.364, c = 5.600 Å), and is 6.7 Å thick, with its lowest 40% of atoms held and Ni and Si outermost. In rev-vdW-DF2 its surface energy is 16% above that of the lowest face that was tried, (111), at chemical potentials midway between those of the film's equilibria with its two neighbouring solids. In rev-vdW-DF2's tests of this slab with Cl, CO and an adatom, a finer k-mesh than the energies' moved an energy of adsorption by up to 0.01 eV (0.9%), a wider cell (where the site was the same) by 0.05 eV (3.9%), and more held layers by 0.03 eV (2.3%), where the percentages are of those energies' mean size. Large adsorbates in the wide cell also shift the top atoms sideways, by up to 0.5 Å, which those tests don't cover. ", "method": "Plane-wave PAW DFT in our DFT code. rev-vdW-DF2 made the structures and vibrations, from starts that learned potentials proposed, and r²SCAN+rVV10, optB88-vdW and RPBE are single points on those structures. optB88-vdW is close kin to rev-vdW-DF2, so their agreement shows little, and RPBE has no dispersion, so it binds large fragments too weakly. A star marks what is adsorbed. Each fragment is alone in its cell on a clean face, where a film that grows is crowded and rough. Energies are electronic, with no zero-point energy unless they say so. The slab is Ni60Si60, with its lowest 48 atoms held, in a cell of 1.73 nm² by 25 Å, with a dipole correction. Its k-mesh is 2×2 shifted for structures and 3×3 shifted for energies, which are extrapolated from a Gaussian smearing of 0.2 eV. Each energy had a search for lower electronic states. rev-vdW-DF2's also tested for a magnet, and the other methods have spin only where it found one. Wavenumbers are with the slab held still, so by the reduced mass the stretch of a bond to one of its atoms is too low, by up to about half where that atom is much the lighter. Reactants and products are each at their lowest found, and apart, from runs that aren't among those timed here. Atoms count as bonded within 1.22 times the sum of their covalent radii plus 0.1 Å, and hollows of different stacking aren't told apart.", "search": "The learned potential PET-MAD began 32 scans, and refined the lowest. Another learned potential climbed from 32 copies of the lowest tops. DFT tried 3 of the lowest paths, and a lower one may exist. Moves between sites and conformers are taken to be faster than the step. One calculator jumped between all these structures, which is the likely cause of any warning on its trajectory's energy.", "known_errors": ["Against 15 barriers of small molecules on Ru, Rh, Ir and NiAl, derived from measurements (three are those of functionals that match molecular beams, one of them RPBE), the mean absolute error was 0.41 eV (46% of the mean size) in rev-vdW-DF2, 0.50 (55%) in r²SCAN+rVV10, 0.35 (39%) in optB88-vdW and 0.16 (18%) in RPBE. On average rev-vdW-DF2 put the 7 from the gas 0.56 eV (77%) too low, the 5 splittings on the surface 0.29 eV (31%) too low and the 3 recombinations 0.28 eV (22%) too high. In rev-vdW-DF2, 29 differences between them of over 0.2 eV (0.87 on average) were 58% off, and 86% had the right sign. So rev-vdW-DF2 missed our pass mark (0.2 eV and 25%, with differences under 50% off and 85% right in sign). RPBE met it. Trends between faces are barely tested. No measured case had a halogen, a precursor or a large ligand, or was on Mo or a silicide.", "In all 26 whole reactions that were checked against tabulated enthalpies (of metal halides, carbonyls and RuO₄), all four methods put the way from the gaseous precursor to the film too far uphill, by a mean 1.6 to 1.9 eV a molecule (47% to 57% of the mean size). Their spread doesn't show this error, and how it's shared among the steps is unknown.", "A random 162 steps were searched again on PET-MAD alone, about three times as hard and from another seed. In rev-vdW-DF2 its top was over 0.1 eV lower (about 14% of a typical barrier) in 24, and that much higher in 11. Only 10 of the lower ones were converged saddles that lead to the products, and those were at most 0.5 eV lower.", "As a test of the program alone, VASP made r²SCAN+rVV10 single points on the same structures for 1099 steps of smaller fragments without spin. Its barriers differed from our DFT code's by a mean 0.004 eV (0.6% of their mean size), and by at most 0.03."], "outcome": "The top is a saddle that was converged on DFT's forces, with a negative curvature along its mode. DFT relaxations from its two sides gave the structures before and after it. Those could stop at 0.05 eV/Å, so either may be a shelf and no true minimum.", "top_above_the_reactants_eV": {"rev-vdW-DF2": 0.24, "r²SCAN+rVV10": 0.37, "optB88-vdW": 0.29}, "reaction_energy_eV": {"rev-vdW-DF2": -1.93, "r²SCAN+rVV10": -2.13, "optB88-vdW": -1.77, "signs": "agree"}, "rates": {"about": "By transition-state theory, at kT/h over the highest in free energy of the top and the two sides, with no tunnelling, diffusion or count of equivalent paths. Where two fragments meet, a constant is per site, and is to be multiplied by both coverages. The adsorbate's atoms vibrate harmonically on a rigid slab, with imaginary modes and those under 50 cm⁻¹ raised to that, which understates the entropy of what is loosely bound.", "°C": [200, 300, 400], "forward": {"rev-vdW-DF2_zero_point_change_to_the_top_eV": -0.03, "rev-vdW-DF2_prefactor_over_the_top_at_300_°C_per_s": "9.5e+12", "log10_rate_constant_per_s": {"rev-vdW-DF2": [10.7, 11.1, 11.4], "r²SCAN+rVV10": [9.3, 10.0, 10.5], "optB88-vdW": [10.2, 10.7, 11.1], "RPBE": [13.0, 13.1, 13.1], "range": [3.7, 3.1, 2.6], "range_without_RPBE": [1.4, 1.1, 0.9]}}, "backward": {"rev-vdW-DF2_zero_point_change_to_the_top_eV": -0.04, "rev-vdW-DF2_prefactor_over_the_top_at_300_°C_per_s": "3.4e+11", "log10_rate_constant_per_s": {"rev-vdW-DF2": [-11.2, -7.2, -4.4], "r²SCAN+rVV10": [-14.7, -10.1, -6.9], "optB88-vdW": [-10.0, -6.2, -3.6], "RPBE": [-21.1, -15.3, -11.3], "range": [11.1, 9.1, 7.7], "range_without_RPBE": [4.7, 3.9, 3.3]}}}, "in_rev-vdW-DF2": {"apart": {"Ni(CH3CH(CH3)NCHCHNC(CH3)CH3)(iPr-dad)*": "Ni to 1 Ni and 1 Si; C to 1 Ni and 1 Si; N to 1 Si; C to 1 Si; N to 1 Ni and 1 Si (×2)", "Ni(iPr-dad)*": "Ni to 3 Ni and 4 Si; N to 1 Si (×2)", "CH3CH(CH3)NCHCHNC(CH3)CH3*": "C to 1 Si; N to 1 Si (×2); C to 1 Ni and 1 Si"}, "along_the_path": {"before": {"eV_against_the_top_on_the_structures_mesh": -0.06, "parting_Ni1–N42_Å": 2.13, "bonded": "Ni to 1 Ni and 2 Si; C to 1 Ni (×3); N to 2 Si; C to 1 Si; N to 1 Si; N to 1 Ni"}, "top": {"eV_against_the_top_on_the_structures_mesh": 0.0, "parting_Ni1–N42_Å": 2.36, "bonded": "Ni to 1 Ni and 2 Si; C to 1 Ni (×2); N to 2 Si; C to 1 Si; N to 1 Si; N to 1 Ni"}, "after": {"eV_against_the_top_on_the_structures_mesh": -0.62, "parting_Ni1–N42_Å": 3.82, "bonded": "Ni to 4 Ni and 3 Si; C to 1 Ni (×3); N to 2 Si; C to 1 Si; N to 1 Si; N to 1 Ni"}}, "at_the_top": {"bonds_to_the_slab_Å": {"Ni1–Si(s)": [2.21, 2.74], "Ni1–Ni(s)": [2.41], "C15–Ni(s)": [2.08], "N17–Si(s)": [1.98, 2.1], "C32–Si(s)": [2.0], "N37–Si(s)": [1.81], "C38–Ni(s)": [2.22], "N42–Ni(s)": [2.0]}, "own_bonds_Å": {"C2–C6": 1.53, "C6–C8": 1.53, "Ni1–N12": 1.92, "C6–N12": 1.5, "N12–C13": 1.32, "C13–C15": 1.44, "C15–N17": 1.48, "N17–C18": 1.52, "C18–C20": 1.52, "C18–C24": 1.53, "C28–C32": 1.53, "C32–C33": 1.52, "C32–N37": 1.49, "N37–C38": 1.4, "C38–C40": 1.42, "C40–N42": 1.38, "N42–C43": 1.5, "C43–C45": 1.52, "C43–C49": 1.53}, "bader_charge_e": -2.5, "bader_charges_e": {"Ni1": 0.15, "C2": 0.03, "C6": 0.32, "C8": 0.01, "N12": -1.1, "C13": 0.52, "C15": 0.12, "N17": -1.36, "C18": 0.29, "C20": -0.02, "C24": 0.01, "C28": 0.01, "C32": -0.21, "C33": 0.01, "N37": -1.36, "C38": 0.28, "C40": 0.34, "N42": -1.01, "C43": 0.32, "C45": 0.01, "C49": 0.01}, "work_function_eV": {"clean": 5.02, "with_it": 3.55}, "d_band_centre_of_the_bonded_atoms_when_clean_eV": -1.77, "largest_move_of_a_slab_atom_Å": 0.41, "wavenumbers_cm-1": "59i 50 60 80 84 88 100 102 114 125 126 136 146 161 167 176 189 195 203 209 218 224 231 245 250 260 262 271 281 294 298 308 324 341 344 361 376 387 403 404 421 437 439 451 457 483 495 515 574 583 618 655 686 698 784 785 821 826 835 861 869 892 895 899 902 903 915 917 923 928 933 950 973 992 1017 1072 1078 1080 1087 1098 1100 1111 1122 1141 1143 1146 1152 1165 1171 1243 1286 1294 1298 1300 1305 1307 1317 1333 1338 1340 1346 1354 1355 1360 1362 1380 1385 1400 1400 1408 1414 1417 1425 1426 1429 1432 1434 1434 1437 1446 1452 1453 1454 1456 1509 2709 2856 2868 2881 2893 2908 2920 2933 2934 2934 2942 2946 2958 2959 2966 2972 2987 2988 2991 2992 2996 3001 3004 3010 3014 3018 3018 3027 3035 3039 3084", "structure_Å": "Ni1 0.00 0.00 1.16; C2 -0.62 0.43 4.97; H3 -0.14 1.03 5.76; H4 -0.05 -0.50 4.84; H5 -1.63 0.16 5.32; C6 -0.70 1.23 3.67; H7 0.32 1.49 3.34; C8 -1.49 2.52 3.88; H9 -2.44 2.35 4.41; H10 -0.90 3.21 4.50; H11 -1.72 3.02 2.92; N12 -1.25 0.36 2.57; C13 -2.57 0.28 2.53; H14 -3.13 0.92 3.22; C15 -3.42 -0.49 1.67; H16 -4.46 -0.44 2.04; N17 -3.11 -1.91 1.36; C18 -3.02 -2.70 2.66; H19 -2.19 -2.24 3.22; C20 -2.71 -4.16 2.41; H21 -2.60 -4.70 3.36; H22 -3.51 -4.66 1.83; H23 -1.72 -4.30 1.89; C24 -4.30 -2.59 3.50; H25 -4.50 -1.57 3.84; H26 -4.20 -3.23 4.39; H27 -5.17 -2.94 2.92; C28 1.08 4.24 2.59; H29 0.17 3.92 2.05; H30 1.08 3.75 3.58; H31 1.01 5.33 2.74; C32 2.36 3.87 1.83; C33 3.55 4.34 2.66; H34 4.52 4.10 2.19; H35 3.53 3.90 3.67; H36 3.50 5.43 2.76; N37 2.33 2.40 1.59; C38 3.38 1.59 2.02; H39 4.26 2.05 2.48; C40 3.21 0.21 2.28; H41 4.07 -0.25 2.77; N42 2.05 -0.54 2.19; C43 2.03 -1.62 3.23; H44 1.93 -1.07 4.19; C45 0.80 -2.52 3.10; H46 0.91 -3.22 2.25; H47 -0.10 -1.92 2.94; H48 0.68 -3.12 4.01; C49 3.28 -2.50 3.35; H50 3.11 -3.27 4.10; H51 3.49 -3.01 2.39; H52 4.19 -1.95 3.65; Si(s) -1.42 1.21 -0.02; Si(s) 1.90 1.61 0.02; Ni(s) 2.07 -0.81 0.21; Ni(s) -3.64 0.84 0.08; Si(s) -4.65 -2.48 0.04; Si(s) -1.62 -2.16 0.09; Si(s) 2.15 4.79 0.06; Ni(s) 4.18 0.72 0.14"}}, "notes": ["In RPBE the top lies below the reactants or the products, so the barrier is only the rise to the higher of those."], "doubts": ["Some of these results are doubtful; see the notes after them."], "notes_on_the_results": {"doubts": ["Ni(iPr-dad)* moves distant atoms of the slab by up to 0.43 Å, so its energy may include a change of the face itself."]}, "run_times": ["a search for a fragment's poses with the learned potential PET-MAD (172 atoms): 2,145 s on 16 vCPUs (Intel Xeon).", "a search for a step's saddles with the learned potential PET-MAD (172 atoms): 2,845 s on 16 vCPUs (AMD EPYC).", "rev-vdW-DF2 search for a saddle and its ends in our DFT code, with the learned potential PET-MAD choosing the steps, 3 runs (172 atoms): 1,348 to 8,836 s each on 16 vCPUs (AMD EPYC, Intel Xeon).", "rev-vdW-DF2 relaxation of a slab in our DFT code (120 atoms): 128 s on 16 vCPUs (Intel Xeon).", "rev-vdW-DF2 single point on a slab in our DFT code, with a search for lower electronic states, 3 runs (120 to 172 atoms): 95 to 1,999 s each on 16 vCPUs (Intel Xeon).", "r²SCAN+rVV10 single point on a slab in our DFT code, with a search for lower electronic states, 2 runs (120 to 172 atoms): 472 to 864 s each on 16 vCPUs (Intel Xeon).", "optB88-vdW single point on a slab in our DFT code, with a search for lower electronic states, 2 runs (120 to 172 atoms): 124 to 249 s each on 16 vCPUs (AMD EPYC, Intel Xeon).", "RPBE single point on a slab in our DFT code, with a search for lower electronic states, 2 runs (120 to 172 atoms): 119 to 384 s each on 16 vCPUs (Intel Xeon).", "searches for saddles and their ends with a learned potential, and not DFT (172 atoms): 41 s on one shared H100.", "rev-vdW-DF2 relaxation of a held top in our DFT code, with the learned potential PET-MAD choosing the steps (172 atoms): 130 s on 16 vCPUs (AMD EPYC).", "rev-vdW-DF2 force constants of an adsorbate by finite differences in our DFT code, 9 runs (172 atoms): 1,109 to 4,620 s each on 16 vCPUs (AMD EPYC, Intel Xeon)."]}